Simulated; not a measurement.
{"formula": "Ba3Ni4Ga4", "space_group": "I-43m", "property": "Bader charges", "method": {"name": "r²SCAN, with Bader's analysis of the density", "program": "our DFT code", "known_error": "In our tests on over 100 crystals, our DFT code's and VASP's mean charges of an element differed by 0.01 e in the median, and by about 0.3 e at most, in perchlorates, where our DFT code's match a calculation with all the electrons."}, "notes": ["A Bader charge is not an oxidation state: in a salt it's usually smaller, and in an alloy it also counts how the atoms share the space.", "Our own script averages the atoms' charges, and gives any maximum of the density on a bond between two like atoms of a non-metal or metalloid to those atoms.", "Electrons between the atoms, as in an electride, count as an atom's unless the density has a maximum there."], "values": {"mean_charges_e": {"Ba": 1.1, "Ni": -0.48, "Ga": -0.35}, "mean_basin_volumes_Å3": {"Ba": 25.7, "Ni": 16.4, "Ga": 22.0}}, "structure": {"cell": {"a": 7.724}, "sites": [["Ba", "6b", 0, 0.5, 0.5], ["Ni", "8c", 0.1176, 0.1176, 0.1176], ["Ga", "8c", 0.3048, 0.3048, 0.3048]], "relaxed_in": "r²SCAN", "starting_structure": "a calculated one from the Alexandria database"}, "ground_state": {"method": "r²SCAN", "program": "our DFT code", "energy_above_hull_meV_per_atom": 78, "magnetic_order": "none"}, "run_times": {"this_property": ["Our DFT code, r²SCAN single point with Bader charges (11 atoms, 8×8×8 k-mesh): 36 s on 4 vCPUs (Intel Xeon)."]}}